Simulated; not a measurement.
{"material": "Pt₃Sn(111) on Ga₂O₃(010) (β-gallia structure)", "family": "metal films on oxides and halides", "design": {"metal": "Pt3Sn(111)", "substrate": "Ga2O3(010)"}, "interface": "Pt₃Sn(111) on Ga₂O₃(010) (β-gallia structure)", "metal_structure": "L1₂", "model": "A clean film on a clean face, at 0 K. It is strained to a common cell with at least six of its atoms to a layer, and never to a smaller one or a multiple of that, even where the two lattices match, so it usually meets the face at many different sites. The work of adhesion is the work to part them, or twice the metal's surface energy if that is less. The contact angle follows from it by the Young–Dupré equation.", "method": "r²SCAN+rVV10 with PAW at 450 eV, in the DFT code. The learned potential PET-MAD searched for the face's reconstruction and the film's placing, and DFT relaxed the lowest that it found, with the ceramic's lower half held and the film's outer layers rigid. There is no dipole correction. Each material's crystal and surface energy, and an insulator's band edges, were calculated once beforehand, and aren't among this design's timed runs.", "check_against_measurements": {"summary": "The work of adhesion was compared with published wetting, mostly read at second hand (Harding 1970, Ogino 1973, Li 1992, Gladkikh 2015, and others). Nearly all is of liquid drops, whose works were divided by 0.78, the median ratio of the liquids' measured tensions to the calculated surface energies. On 46 pairs, changes were 0.73 J/m² off, against 0.84 for predicting none, but changes of substrate alone were no better than predicting none, and Fe, Co and Ni on silica came out about 1 J/m² too low. So the least change is supported only for a change of metal. A single contact angle, fitted to all pairs, does better, at 0.60. Pairs that reacted in the laboratory were left out, though some are allowed here, such as Ti on MgO. The angle was not scored, and the height and the barrier are unchecked. Three pairs that were found later, on Y₂O₃ and BaTiO₃, were missed by 0.4 to 0.6 J/m², and leave those figures nearly as they are. Only 16 of the listed crystals were compared, so the rest are unchecked, as are films of Sb, Bi and compounds.", "properties": {"work of adhesion": {"bar": "missed, with an error in a change of 0.73 J/m² where at most 0.45 was allowed, and 73% of signs right where 80% were needed", "least_change_taken_as_resolved": "0.8 J/m²"}}, "failed": {"a work of adhesion's change between two substrates": "an error in a change of 0.68 J/m², against a bar of 0.45 and 0.60 for predicting no change"}}, "warnings": ["The film is perfectly ordered, and none of its elements is let gather at a face. Its contact angle is only formal."], "caution": "Some of these results are doubtful; see the notes after them.", "work_of_adhesion_J_per_m2": 1.63, "work_to_part_J_per_m2": 1.63, "work_to_part_before_sides_relax_J_per_m2": 2.79, "work_to_part_by_PET_MAD_J_per_m2": 1.2, "given_back_as_sides_relax_J_per_m2": {"film": 0.34, "ceramic": 0.83}, "contact_angle_degrees": 93, "metal_surface_energy_J_per_m2": 1.71, "ceramic_surface_energy_mean_of_both_faces_J_per_m2": 2.01, "first_layer_above_highest_ceramic_atom_angstrom": 2.1, "first_layer_to_nearest_ceramic_atom": {"Pt–Ga": {"least_angstrom": 2.43, "mean_angstrom": 2.91, "film_atoms": 15, "film_atoms_near_the_least": 8, "near_means_within_angstrom": 0.35}, "Pt–O": {"least_angstrom": 2.12, "mean_angstrom": 2.88, "film_atoms": 15, "film_atoms_near_the_least": 3, "near_means_within_angstrom": 0.35}, "Sn–Ga": {"least_angstrom": 3.03, "mean_angstrom": 3.16, "film_atoms": 5, "film_atoms_near_the_least": 5, "near_means_within_angstrom": 0.35}, "Sn–O": {"least_angstrom": 2.07, "mean_angstrom": 2.31, "film_atoms": 5, "film_atoms_near_the_least": 4, "near_means_within_angstrom": 0.35}}, "in_the_top_angstrom_of_a_cell_of_the_bare_face": "6 O and 4 Ga", "area_angstrom2": 137.4, "film_principal_strains": [0.0603, -0.0692], "angle_as_laid_between_film_shortest_in_plane_bond_and_face_shortest_repeat_degrees": 0.0, "k_mesh": [4, 1, 1], "electron_barrier_with_HSE06_edges_eV": 1.59, "ceramic_HSE06_gap_on_its_mesh_eV": 4.26, "barrier_range_over_the_middle_atoms_eV": 0.82, "barrier_definition": "The bulk's HSE06 conduction edge, lined up on the electrostatic potential at the slab's middle atoms, less the slab's r²SCAN+rVV10 Fermi level. The range is the span of those atoms' line-ups. That span is between single sites of a thin, relaxed slab, and isn't the mean's error. In 173 test designs the innermost atoms alone moved the mean by at most about 0.25 eV.", "bulk_HSE06_and_r2SCAN_edges_seconds_on_16_CPUs": 66, "crystals": ["Ga₂O₃ is indexed in C2/m, with a = 12.210 Å, b = 3.032 Å, c = 5.794 Å, β = 103.8°, as DFT relaxed it.", "Pt₃Sn is indexed in Pm-3m, with a = 4.010 Å, as DFT relaxed it. It started from the Crystallography Open Database's entry 1523555, which PET-MAD relaxed first."], "structure_relaxed_by_PET_MAD": {"cell_angstrom": [[-1.368, 5.63, 0.0], [-23.037, -5.63, 0.0], [0.0, 0.0, 28.176]], "elements": ["Ga", "Ga", "Ga", "Ga", "Ga", "Ga", "Ga", "Ga", "O", "O", "O", "O", "O", "O", "O", "O", "O", "O", "O", "O", "Ga", "Ga", "Ga", "Ga", "Ga", "Ga", "Ga", "Ga", "O", "O", "O", "O", "O", "O", "O", "O", "O", "O", "O", "O", "Ga", "Ga", "Ga", "Ga", "Ga", "Ga", "Ga", "Ga", "O", "O", "O", "O", "O", "O", "O", "O", "O", "O", "O", "O", "Ga", "Ga", "Ga", "Ga", "Ga", "Ga", "Ga", "Ga", "O", "O", "O", "O", "O", "O", "O", "O", "O", "O", "O", "O", "Ga", "Ga", "Ga", "Ga", "Ga", "Ga", "Ga", "Ga", "O", "O", "O", "O", "O", "O", "O", "O", "O", "O", "O", "O", "Ga", "Ga", "Ga", "Ga", "Ga", "Ga", "Ga", "Ga", "O", "O", "O", "O", "O", "O", "O", "O", "O", "O", "O", "O", "Pt", "Pt", "Pt", "Pt", "Pt", "Pt", "Pt", "Pt", "Pt", "Pt", "Pt", "Pt", "Pt", "Pt", "Pt", "Sn", "Sn", "Sn", "Sn", "Sn", "Pt", "Pt", "Pt", "Pt", "Pt", "Pt", "Pt", "Pt", "Pt", "Pt", "Pt", "Pt", "Pt", "Pt", "Pt", "Sn", "Sn", "Sn", "Sn", "Sn", "Pt", "Pt", "Pt", "Pt", "Pt", "Pt", "Pt", "Pt", "Pt", "Pt", "Pt", "Pt", "Pt", "Pt", "Pt", "Sn", "Sn", "Sn", "Sn", "Sn", "Pt", "Pt", "Pt", "Pt", "Pt", "Pt", "Pt", "Pt", "Pt", "Pt", "Pt", "Pt", "Pt", "Pt", "Pt", "Sn", "Sn", "Sn", "Sn", "Sn"], "positions_angstrom": [[-5.7, 4.509, 5.843], [-16.534, -1.121, 5.843], [-7.867, 1.117, 5.842], [-18.702, -4.513, 5.842], [-2.08, 0.945, 5.85], [-14.282, 0.945, 5.85], [-10.122, -0.947, 5.85], [-22.324, -0.947, 5.85], [-4.823, 3.044, 5.566], [-15.657, -2.587, 5.566], [-8.747, 2.581, 5.566], [-19.581, -3.049, 5.566], [-24.006, -1.414, 5.524], [-11.804, -1.414, 5.524], [-12.6, 1.412, 5.524], [-0.398, 1.412, 5.524], [-8.323, -0.578, 5.501], [-20.525, -0.578, 5.501], [-3.879, 0.574, 5.5], [-16.081, 0.574, 5.5], [-11.604, 1.645, 7.02], [-22.439, -3.985, 7.02], [-1.965, 3.984, 7.02], [-12.8, -1.646, 7.02], [-8.916, 3.665, 7.067], [-19.751, -1.966, 7.067], [-4.653, 1.963, 7.068], [-15.488, -3.667, 7.068], [-10.246, 0.399, 7.186], [-22.448, 0.399, 7.186], [-1.957, -0.401, 7.186], [-14.159, -0.401, 7.186], [-6.508, 1.296, 7.074], [-18.71, 1.296, 7.074], [-5.693, -1.298, 7.073], [-17.896, -1.298, 7.073], [-2.647, 2.23, 7.177], [-14.849, 2.23, 7.177], [-9.554, -2.232, 7.177], [-21.756, -2.232, 7.177], [-4.714, -1.15, 8.649], [-16.916, -1.15, 8.649], [-7.489, 1.15, 8.649], [-19.691, 1.15, 8.649], [-2.152, 0.874, 8.649], [-14.354, 0.874, 8.649], [-10.05, -0.874, 8.649], [-22.253, -0.874, 8.649], [-4.843, 3.133, 8.649], [-15.678, -2.498, 8.649], [-8.727, 2.498, 8.649], [-19.561, -3.133, 8.649], [-1.057, 4.171, 8.649], [-11.892, -1.46, 8.649], [-12.513, 1.46, 8.649], [-23.347, -4.171, 8.649], [-8.061, -0.622, 8.649], [-20.263, -0.622, 8.649], [-4.141, 0.622, 8.649], [-16.343, 0.622, 8.649], [-11.535, 1.633, 10.202], [-22.277, -3.937, 10.118], [-2.065, 3.948, 10.158], [-12.954, -1.663, 10.142], [-8.914, 3.674, 10.148], [-19.747, -1.924, 10.123], [-4.642, 1.943, 10.14], [-15.499, -3.695, 10.126], [-10.264, 0.304, 10.172], [-22.422, 0.331, 10.176], [-1.939, -0.333, 10.161], [-14.168, -0.296, 10.173], [-6.485, 1.332, 10.188], [-18.696, 1.38, 10.179], [-5.715, -1.371, 10.202], [-17.932, -1.309, 10.177], [-2.663, 2.184, 10.134], [-14.874, 2.196, 10.153], [-9.551, -2.224, 10.181], [-21.705, -2.17, 10.142], [-4.768, -1.187, 11.811], [-16.978, -1.102, 11.764], [-7.45, 1.124, 11.759], [-19.586, 1.248, 11.805], [-2.073, 0.863, 11.636], [-14.397, 0.901, 11.686], [-10.113, -0.948, 11.614], [-22.244, -0.824, 11.709], [-4.847, 3.15, 11.675], [-15.771, -2.461, 11.614], [-8.703, 2.464, 11.69], [-19.471, -3.07, 11.695], [-1.02, 4.169, 11.677], [-11.974, -1.475, 11.708], [-12.513, 1.376, 11.782], [-23.287, -4.162, 11.643], [-8.052, -0.64, 11.731], [-20.208, -0.494, 11.686], [-4.14, 0.558, 11.687], [-16.426, 0.658, 11.675], [-11.527, 1.508, 13.354], [-22.294, -3.862, 13.158], [-1.966, 3.874, 13.216], [-13.016, -1.651, 13.236], [-8.943, 3.671, 13.124], [-19.779, -1.766, 13.057], [-4.487, 1.882, 13.065], [-15.463, -3.563, 13.09], [-10.259, 0.166, 13.149], [-22.471, 0.357, 13.258], [-1.769, -0.313, 13.16], [-14.448, -0.457, 13.083], [-6.392, 1.527, 13.219], [-18.533, 1.322, 13.352], [-5.805, -1.311, 13.354], [-17.912, -1.51, 13.322], [-2.612, 2.184, 12.935], [-14.921, 2.224, 13.041], [-9.614, -2.32, 13.058], [-21.641, -2.171, 12.961], [-24.291, 5.27, 15.276], [-41.803, -4.459, 15.462], [-33.617, 3.114, 15.598], [-28.411, 1.378, 15.573], [-37.116, -1.12, 15.632], [-26.41, 3.537, 15.65], [-44.626, -1.145, 15.48], [-35.575, 1.253, 15.796], [-30.274, -0.541, 15.537], [-39.467, -2.856, 15.562], [-24.137, 2.117, 15.528], [-41.918, -1.287, 15.398], [-32.87, 0.34, 15.824], [-29.171, 4.003, 15.626], [-36.825, -3.766, 15.826], [-26.032, 0.404, 15.108], [-44.334, -3.779, 15.688], [-34.635, -1.234, 14.795], [-31.102, 2.2, 15.151], [-39.601, -0.155, 15.049], [-25.408, 2.172, 17.99], [-43.701, -2.048, 17.97], [-34.402, -0.114, 18.07], [-30.446, 3.652, 18.035], [-38.491, -3.814, 18.034], [-27.109, 0.012, 17.828], [-22.717, 1.685, 17.964], [-36.375, -2.023, 18.121], [-32.411, 1.814, 18.032], [-41.724, -0.153, 17.867], [-25.735, 5.104, 17.802], [-43.047, -4.876, 17.933], [-33.701, -2.886, 18.067], [-29.821, 0.779, 17.942], [-39.059, -0.966, 17.965], [-27.923, 2.879, 17.905], [-21.902, -1.305, 17.655], [-37.06, 0.804, 18.027], [-31.73, -1.07, 17.913], [-41.093, -2.887, 17.735], [-27.081, 3.615, 20.361], [-44.689, -4.267, 20.361], [-35.201, -3.141, 20.361], [-31.141, 0.237, 20.361], [-40.629, -0.889, 20.361], [-23.682, -0.326, 20.361], [-42.659, -2.578, 20.361], [-33.171, -1.452, 20.361], [-29.111, 1.926, 20.361], [-38.599, 0.8, 20.361], [-26.397, 0.8, 20.361], [-45.373, -1.452, 20.361], [-35.885, -0.326, 20.361], [-31.825, 3.052, 20.361], [-39.945, -3.704, 20.361], [-24.366, 2.489, 20.361], [-43.343, 0.237, 20.361], [-33.855, 1.363, 20.361], [-28.427, -0.889, 20.361], [-37.915, -2.015, 20.361], [-23.918, 3.991, 22.676], [-41.526, -3.892, 22.676], [-33.406, 2.865, 22.676], [-27.978, 0.612, 22.676], [-37.466, -0.514, 22.676], [-25.948, 2.302, 22.676], [-44.924, 0.049, 22.676], [-35.436, 1.176, 22.676], [-30.008, -1.077, 22.676], [-39.496, -2.203, 22.676], [-23.234, 1.176, 22.676], [-42.21, -1.077, 22.676], [-32.722, 0.049, 22.676], [-28.662, 3.428, 22.676], [-36.782, -3.329, 22.676], [-25.264, -0.514, 22.676], [-44.24, -2.766, 22.676], [-34.752, -1.64, 22.676], [-30.692, 1.739, 22.676], [-40.18, 0.612, 22.676]]}, "structure_relaxed_by_DFT": {"cell_angstrom": [[-1.368, 5.63, 0.0], [-23.037, -5.63, 0.0], [0.0, 0.0, 28.176]], "elements": ["Ga", "Ga", "Ga", "Ga", "Ga", "Ga", "Ga", "Ga", "O", "O", "O", "O", "O", "O", "O", "O", "O", "O", "O", "O", "Ga", "Ga", "Ga", "Ga", "Ga", "Ga", "Ga", "Ga", "O", "O", "O", "O", "O", "O", "O", "O", "O", "O", "O", "O", "Ga", "Ga", "Ga", "Ga", "Ga", "Ga", "Ga", "Ga", "O", "O", "O", "O", "O", "O", "O", "O", "O", "O", "O", "O", "Ga", "Ga", "Ga", "Ga", "Ga", "Ga", "Ga", "Ga", "O", "O", "O", "O", "O", "O", "O", "O", "O", "O", "O", "O", "Ga", "Ga", "Ga", "Ga", "Ga", "Ga", "Ga", "Ga", "O", "O", "O", "O", "O", "O", "O", "O", "O", "O", "O", "O", "Ga", "Ga", "Ga", "Ga", "Ga", "Ga", "Ga", "Ga", "O", "O", "O", "O", "O", "O", "O", "O", "O", "O", "O", "O", "Pt", "Pt", "Pt", "Pt", "Pt", "Pt", "Pt", "Pt", "Pt", "Pt", "Pt", "Pt", "Pt", "Pt", "Pt", "Sn", "Sn", "Sn", "Sn", "Sn", "Pt", "Pt", "Pt", "Pt", "Pt", "Pt", "Pt", "Pt", "Pt", "Pt", "Pt", "Pt", "Pt", "Pt", "Pt", "Sn", "Sn", "Sn", "Sn", "Sn", "Pt", "Pt", "Pt", "Pt", "Pt", "Pt", "Pt", "Pt", "Pt", "Pt", "Pt", "Pt", "Pt", "Pt", "Pt", "Sn", "Sn", "Sn", "Sn", "Sn", "Pt", "Pt", "Pt", "Pt", "Pt", "Pt", "Pt", "Pt", "Pt", "Pt", "Pt", "Pt", "Pt", "Pt", "Pt", "Sn", "Sn", "Sn", "Sn", "Sn"], "positions_angstrom": [[-5.7, 4.509, 5.843], [-16.534, -1.121, 5.843], [-7.867, 1.117, 5.842], [-18.702, -4.513, 5.842], [-2.08, 0.945, 5.85], [-14.282, 0.945, 5.85], [-10.122, -0.947, 5.85], [-22.324, -0.947, 5.85], [-4.823, 3.044, 5.566], [-15.657, -2.587, 5.566], [-8.747, 2.581, 5.566], [-19.581, -3.049, 5.566], [-24.006, -1.414, 5.524], [-11.804, -1.414, 5.524], [-12.6, 1.412, 5.524], [-0.398, 1.412, 5.524], [-8.323, -0.578, 5.501], [-20.525, -0.578, 5.501], [-3.879, 0.574, 5.5], [-16.081, 0.574, 5.5], [-11.604, 1.645, 7.02], [-22.439, -3.985, 7.02], [-1.965, 3.984, 7.02], [-12.8, -1.646, 7.02], [-8.916, 3.665, 7.067], [-19.751, -1.966, 7.067], [-4.653, 1.963, 7.068], [-15.488, -3.667, 7.068], [-10.246, 0.399, 7.186], [-22.448, 0.399, 7.186], [-1.957, -0.401, 7.186], [-14.159, -0.401, 7.186], [-6.508, 1.296, 7.074], [-18.71, 1.296, 7.074], [-5.693, -1.298, 7.073], [-17.896, -1.298, 7.073], [-2.647, 2.23, 7.177], [-14.849, 2.23, 7.177], [-9.554, -2.232, 7.177], [-21.756, -2.232, 7.177], [-4.714, -1.15, 8.649], [-16.916, -1.15, 8.649], [-7.489, 1.15, 8.649], [-19.691, 1.15, 8.649], [-2.152, 0.874, 8.649], [-14.354, 0.874, 8.649], [-10.05, -0.874, 8.649], [-22.253, -0.874, 8.649], [-4.843, 3.133, 8.649], [-15.678, -2.498, 8.649], [-8.727, 2.498, 8.649], [-19.561, -3.133, 8.649], [-1.057, 4.171, 8.649], [-11.892, -1.46, 8.649], [-12.513, 1.46, 8.649], [-23.347, -4.171, 8.649], [-8.061, -0.622, 8.649], [-20.263, -0.622, 8.649], [-4.141, 0.622, 8.649], [-16.343, 0.622, 8.649], [-11.536, 1.64, 10.198], [-22.274, -3.936, 10.12], [-2.056, 3.933, 10.16], [-12.956, -1.658, 10.143], [-8.926, 3.67, 10.146], [-19.751, -1.922, 10.13], [-4.634, 1.92, 10.128], [-15.499, -3.693, 10.136], [-10.27, 0.308, 10.159], [-22.432, 0.325, 10.168], [-1.933, -0.355, 10.13], [-14.17, -0.293, 10.163], [-6.479, 1.328, 10.169], [-18.695, 1.381, 10.172], [-5.717, -1.393, 10.181], [-17.933, -1.312, 10.171], [-2.65, 2.166, 10.117], [-14.872, 2.2, 10.136], [-9.564, -2.214, 10.159], [-21.712, -2.169, 10.128], [-4.741, -1.241, 11.766], [-16.977, -1.094, 11.759], [-7.463, 1.124, 11.728], [-19.58, 1.244, 11.804], [-2.067, 0.837, 11.599], [-14.405, 0.918, 11.672], [-10.122, -0.935, 11.607], [-22.249, -0.825, 11.707], [-4.818, 3.098, 11.658], [-15.774, -2.456, 11.615], [-8.738, 2.438, 11.665], [-19.474, -3.08, 11.685], [-1.022, 4.154, 11.676], [-11.978, -1.448, 11.699], [-12.524, 1.385, 11.758], [-23.287, -4.182, 11.634], [-8.039, -0.649, 11.695], [-20.21, -0.5, 11.676], [-4.133, 0.509, 11.65], [-16.43, 0.669, 11.668], [-11.537, 1.532, 13.33], [-22.317, -3.857, 13.163], [-1.982, 3.843, 13.214], [-13.026, -1.628, 13.227], [-8.997, 3.678, 13.088], [-19.79, -1.778, 13.054], [-4.47, 1.813, 13.035], [-15.463, -3.536, 13.115], [-10.248, 0.202, 13.126], [-22.49, 0.362, 13.234], [-1.805, -0.358, 13.09], [-14.46, -0.442, 13.053], [-6.365, 1.377, 13.182], [-18.537, 1.327, 13.342], [-5.75, -1.548, 13.289], [-17.929, -1.507, 13.3], [-2.588, 2.131, 12.918], [-14.904, 2.247, 13.009], [-9.642, -2.288, 13.025], [-21.649, -2.179, 12.933], [-24.307, 5.287, 15.263], [-41.813, -4.444, 15.464], [-33.679, 3.284, 15.577], [-28.497, 1.53, 15.541], [-37.118, -1.042, 15.613], [-26.404, 3.593, 15.633], [-44.664, -1.132, 15.479], [-35.656, 1.386, 15.758], [-30.362, -0.359, 15.658], [-39.51, -2.815, 15.559], [-24.168, 2.116, 15.534], [-41.96, -1.27, 15.373], [-32.901, 0.577, 15.728], [-29.2, 4.164, 15.643], [-36.905, -3.708, 15.774], [-26.147, 0.506, 14.971], [-44.345, -3.771, 15.652], [-34.638, -1.166, 14.804], [-31.161, 2.503, 14.901], [-39.619, -0.148, 15.012], [-25.443, 2.236, 17.977], [-43.722, -2.092, 17.938], [-34.511, 0.021, 17.968], [-30.622, 3.899, 17.975], [-38.516, -3.802, 17.999], [-27.204, 0.183, 17.799], [-22.751, 1.641, 17.924], [-36.423, -1.962, 18.087], [-32.511, 1.986, 17.984], [-41.778, -0.142, 17.807], [-25.845, 5.165, 17.816], [-43.136, -4.941, 17.907], [-33.75, -2.727, 18.008], [-29.866, 1.063, 17.956], [-39.103, -0.934, 17.934], [-27.998, 3.055, 17.891], [-22.001, -1.337, 17.65], [-37.132, 0.911, 18.002], [-31.852, -0.821, 17.897], [-41.133, -2.903, 17.732], [-27.064, 3.649, 20.335], [-44.673, -4.234, 20.335], [-35.184, -3.108, 20.335], [-31.124, 0.27, 20.335], [-40.613, -0.856, 20.335], [-23.666, -0.293, 20.335], [-42.643, -2.545, 20.335], [-33.154, -1.419, 20.335], [-29.094, 1.96, 20.335], [-38.582, 0.833, 20.335], [-26.38, 0.833, 20.335], [-45.357, -1.419, 20.335], [-35.868, -0.293, 20.335], [-31.808, 3.086, 20.335], [-39.929, -3.671, 20.335], [-24.35, 2.523, 20.335], [-43.327, 0.27, 20.335], [-33.838, 1.396, 20.335], [-28.41, -0.856, 20.335], [-37.898, -1.982, 20.335], [-23.902, 4.024, 22.65], [-41.51, -3.859, 22.65], [-33.39, 2.898, 22.65], [-27.962, 0.646, 22.65], [-37.45, -0.48, 22.65], [-25.932, 2.335, 22.65], [-44.908, 0.083, 22.65], [-35.42, 1.209, 22.65], [-29.992, -1.043, 22.65], [-39.48, -2.17, 22.65], [-23.218, 1.209, 22.65], [-42.194, -1.044, 22.65], [-32.706, 0.083, 22.65], [-28.646, 3.461, 22.65], [-36.766, -3.296, 22.65], [-25.248, -0.48, 22.65], [-44.224, -2.732, 22.65], [-34.736, -1.606, 22.65], [-30.676, 1.772, 22.65], [-40.164, 0.646, 22.65]]}, "notes_on_the_results": {"warnings": ["The first layer's atoms have moved sideways against one another by 0.9 Å in rms, so that layer has turned or rearranged under the rest of the film, and the results are for that structure. In PET-MAD this placing takes 1.20 J/m² to part, against a median of 1.11 for all 16."]}, "run_times": ["search of a film's placings with PET-MAD (200 atoms): 531 s on 16 vCPUs (AMD EPYC).", "r²SCAN+rVV10 relaxation of a slab, 5 runs (80 to 200 atoms): 122 to 1,227 s each on 16 vCPUs (AMD EPYC, Intel Xeon).", "r²SCAN+rVV10 levels of a slab (200 atoms): 124 s on 16 vCPUs (AMD EPYC)."]}